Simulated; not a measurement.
{"formula": "Na2YbMoO4(PO4)", "space_group": "Ibca", "property": "band gap", "method": {"name": "HSE06, without phonons or spin–orbit coupling", "program": "dft", "known_error": "We have no test on such magnets, and in our tests on 44 magnetic insulators of 3d metals HSE06 missed the measured gap by 0.7 eV on average."}, "notes": ["Spin–orbit coupling, which is left out, splits a partly filled f shell, and may change this gap markedly.", "Coordinates of k are in the reciprocal axes of the conventional cell.", "The remaining notes are on the crystal's structure and ground state.", "r²SCAN binds trivalent Yb too weakly, by about 0.6 eV for each Yb atom beyond its usual error, and divalent YbCl₂ by 0.4, in our tests against measurement. It also puts Yb's filled 4f levels too high, which narrows the gap of a compound of divalent Yb or closes it.", "r²SCAN can choose the wrong magnetic order, or give one to a crystal that really has none."], "caution": "The crystal's structure or ground state is in some doubt; see the notes after the results.", "structure": {"cell": {"a": 6.806, "b": 12.002, "c": 17.918}, "sites": [["Na", "16f", 0.0085, 0.0577, 0.1535], ["Yb", "8d", 0.25, 0.3217, 0], ["Mo", "8e", 0, 0.25, 0.3231], ["P", "8d", 0.25, 0.0686, 0], ["O", "16f", 0.0422, 0.1302, 0.7694], ["O", "16f", 0.0737, 0.1487, 0.0079], ["O", "16f", 0.2116, 0.2256, 0.3797], ["O", "16f", 0.2375, 0.0078, 0.5684]], "relaxed_in": "r²SCAN", "starting_structure": "a calculated one from the Materials Project"}, "values": {"band_gap_eV": 4.99, "gap_type": "direct", "valence_top_at": "zone-boundary point k = (0, 0, 1)", "conduction_bottom_at": "zone-boundary point k = (0, 0, 1)", "least_direct_gap_eV": 4.99, "band_gap_with_spin_orbit_eV": null}, "ground_state": {"method": "r²SCAN", "program": "dft", "energy_above_hull_meV_per_atom": 14, "band_gap_eV": 1.04, "band_gap_with_spin_orbit_eV": 0.8, "magnetic_order": "ferromagnetic", "kind_of_order_is_decided_in_this_method": false}, "notes_on_the_results": {"notes": ["Both edges belong to the minority spin.", "The valence bands are as high at Γ, to within 0.01 eV.", "HSE06 with spin–orbit coupling isn't set up here for magnets. The change that the coupling makes in r²SCAN would leave a gap of 4.75 eV, but what it does to this partly filled shell there needn't hold in HSE06.", "The remaining notes are on the crystal's structure and ground state.", "The magnetic order is undecided, since the lowest states are too close to rank with confidence.", "The ground state's band edges weren't searched for again with spin–orbit coupling, so its gap with that may be too wide."]}, "run_times": {"this_property": ["HSE06 single point with band energies (52 atoms, 12 k-points, bands at 4 k-points, spin-polarised): 19 min on 32 vCPUs (AMD EPYC)."]}}